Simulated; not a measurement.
{"property": "hyperfine couplings of a paramagnetic defect, as ESR and ENDOR would see them", "host": "α-Al₂O₃", "formula": "Al2O3", "defect": "Be on a site of Al", "symbol": "Be_Al", "charge": 0, "spin_S": "1/2", "method": "Every coupling is calculated by DFT, and not measured, in the plane-wave PAW program VASP 6.6.1 (a patched build), with the tensors as in Szász, Hornos, Marsman and Gali (Phys. Rev. B 88, 075202). Each is under its method's name: the screened hybrid HSE06; DD-PBE0, an unscreened hybrid with a share of 1/ε∞ = 0.322 of exact exchange (with ε∞ from r²SCAN in our DFT code); the meta-GGA r²SCAN; or the GGA PBEsol. With less exact exchange a trapped carrier tends to spread further. The cell has 190 sites, on r²SCAN's lattice from our DFT code, with the Γ point alone, a cutoff of 400 eV and the PAW files Al_GW, Be_sv and O. The starting structure and the spin came from an earlier search over sites, shapes and spins, in r²SCAN and HSE06 in our DFT code. HSE06 relaxed it at that spin, aiming at forces under 0.05 eV/Å. Each method was then made self-consistent at that one structure and spin, from HSE06's orbitals. The contact term includes VASP's perturbative term for the core's polarisation at O, which VASP finds with a GGA's potential in every method. It leaves out the frozen core's polarisation at Al. The calculation is scalar-relativistic, with no spin–orbit coupling, and so has no g shift and no orbital term. It has no vibrations either. Nuclear spins, moments and abundances are from EasySpin's table, after Stone (IAEA INDC(NDS)-0658 and 0650).", "lab_check": "For nuclei other than transition-metal guests' own, the method passed its check against 73 measured couplings of 45 centres: HSE06's median error in a coupling's size was 7%, with 65 within 30%. DD-PBE0's was 7%, r²SCAN's 10% and PBEsol's 19%. HSE06's median error in 16 measured quadrupole couplings' sizes was 8%, and 58 of 71 centres had the point group of their source's model. Signs weren't checked, and many of the measured values were read from abstracts or from others' tables. Another 8 measured centres have no finished calculation.", "known_error": "In tests in HSE06 on a few centres, the largest coupling of the atom with the most spin changed by up to 7% in a cell twice as large (5 centres, in SiC, AlN, Si₃N₄ and HfO₂), by up to 3% with a higher cutoff and finer grids (9 centres), and by under 1% when relaxed further (10). In the first two of those tests, weaker couplings changed by up to 11% and 6%. All of those were at the Γ point. For five more centres in smaller cells of InGaZnO₄, In₂O₃ and ZnO, three of them at a mean-value point, the higher cutoff and finer grids changed none by over 4%. In narrower gaps the spin reaches further, and the errors are larger: for Se⁺ in Si, in PBEsol, 512 sites on a mesh changed the nearest Si's coupling by about 20%, and a weaker one by over a factor of two. Each PAW file was tested on a few small radicals or free ions, against all-electron X2C in PySCF in the same functional, with the coupling's operator by our own code. Each isotope below has VASP's error in a for the worst test with s-like spin, and for the worst with pure p or d spin, whose a comes from polarisation alone, where there was such a test. Those errors are percentages of the all-electron HSE06 value, and a positive one lies on the side away from zero. With p or d spin, much of r²SCAN's and PBEsol's difference from HSE06 in a is this error in the core's treatment, so b and the atoms' spins compare the functionals more fairly. The field gradients weren't tested in that way. Quadrupole couplings of B, Zn, Ga, Ge and In may be somewhat off. Searching 61 defects again, with three times the random moves, found a lower state at 7 of their 183 stable charges (4%).", "definitions": "Couplings are for H = S·A·I, with the state's whole spin S, and include the sign of the isotope's magnetic moment. The isotropic part a is the contact term. The axial part b is half of the dipolar principal value of largest size, so an axial tensor has a + 2b along its axis and a − b across it. At g = 2, 28.0 MHz splits a line by 1 mT. Vzz is the electric field gradient's principal value of largest size, and η is |Vxx − Vyy|/|Vzz|. In the methods other than HSE06, b and Vzz are from the principal values whose axes lie nearest to HSE06's. An atom's spin is the net spin, in electrons, of all the space that is nearer to it than to any other atom, so a vacancy's is shared among its neighbours. The parts by angular momentum are those within its PAW sphere, which misses much of a diffuse orbital and can take in some of a neighbour's. Places are in Å from the defect's middle. They and the axes are in the Cartesian frame of the primitive cell below. A small v is a vacancy.", "notes": ["The quadrupole coupling of Al may be somewhat too small, through its PAW file.", "The quadrupole coupling of Be may be somewhat too large, through its PAW file.", "In r²SCAN the a of Be is a little rough. "], "structure_in_HSE06": {"in_words": "One Be lies 0.70 Å from a 6-fold site of Al, with 3 O at 1.59 to 1.61 Å.", "atoms_as_element_x_y_z_spin": ["Be 0.00 0.00 0.00 0.00", "O -1.58 -0.10 0.19 0.00", "O 0.74 1.42 0.15 0.01", "O 0.93 -1.31 0.17 0.01", "O -0.71 -1.29 -2.12 0.01", "O 1.64 -0.03 -2.20 0.77"]}, "spin_on_all_atoms_by_element": {"HSE06": {"Al": -0.02, "Be": 0.0, "O": 1.02}, "DD-PBE0": {"Al": -0.02, "Be": 0.0, "O": 1.02}, "r²SCAN": {"Al": -0.02, "Be": 0.0, "O": 1.02}, "PBEsol": {"Al": -0.01, "Be": 0.0, "O": 1.01}}, "isotopes": {"⁹Be": {"I": "3/2", "γ/2π_MHz/T": -5.983, "Q_barn": 0.0529, "natural_abundance_percent": 100.0, "tests_on_radicals": {"with s-like spin": {"all_electron_a_in_HSE06_MHz": -180, "VASP's_error_percent": {"HSE06": 0, "r²SCAN": -8, "PBEsol": 1}}, "VASP's_error_in_b_in_HSE06_percent": -4}}, "¹⁷O": {"I": "5/2", "γ/2π_MHz/T": -5.774, "Q_barn": -0.0256, "natural_abundance_percent": 0.038, "tests_on_radicals": {"with s-like spin": {"all_electron_a_in_HSE06_MHz": -275, "VASP's_error_percent": {"HSE06": 3, "r²SCAN": 15, "PBEsol": 6}}, "with pure p spin": {"all_electron_a_in_HSE06_MHz": -58.8, "VASP's_error_percent": {"HSE06": 5, "r²SCAN": 69, "PBEsol": 19}}, "VASP's_error_in_b_in_HSE06_percent": 2}}, "²⁷Al": {"I": "5/2", "γ/2π_MHz/T": 11.103, "Q_barn": 0.1466, "natural_abundance_percent": 100.0, "tests_on_radicals": {"with s-like spin": {"all_electron_a_in_HSE06_MHz": 640, "VASP's_error_percent": {"HSE06": -1, "r²SCAN": -5, "PBEsol": 0}}, "with pure p spin": {"all_electron_a_in_HSE06_MHz": -118, "VASP's_error_percent": {"HSE06": 4, "r²SCAN": 11, "PBEsol": -4}}, "VASP's_error_in_b_in_HSE06_percent": 0}}}, "about_the_shells": "No symmetry was imposed on the runs. The approximate point group has those of the crystal's operations that keep the nearby atoms within 0.07 Å (0.2 Å in a flexible network, if its bonds match), and the main spins and their couplings within 15%, in HSE06 or on a mesh if one was run. Spins and tensors are averaged over it, since the supercell and its k-point often have less symmetry than the defect. Where they split like nuclei by more than that, the group found is too low. A shell is the nuclei of one element that lie about as far from the defect's middle and whose principal values match within about 5% of the largest, by symmetry or by chance. Its values are their mean, and its place, neighbours and axis are those of one of them. Only the defect's own atoms, those with the most spin and the most strongly coupled are given, and none that lies nearly as close to the defect's image in the next cell. The values are for one frozen structure, whose spin can be gathered on fewer atoms than ESR finds. A real centre that hops or tunnels between like distortions shows their average, and one on another of the host's sites may differ.", "approximate_point_group": "C1", "shells": [{"nucleus": "⁹Be", "count": 1, "role": "the defect's own", "place_Å": "0.00 0.00 0.00", "from_the_nearest_atom_with_the_most_spin_Å": 2.74, "neighbours": "3 O at 1.59 to 1.61 Å", "spin_on_each_atom": {"HSE06": -0.002, "DD-PBE0": -0.001, "r²SCAN": -0.002, "PBEsol": -0.001}, "spin_in_its_sphere_in_HSE06": {"p": -0.001}, "isotropic_a_MHz": {"HSE06": 0.35, "DD-PBE0": 0.38, "r²SCAN": 0.28, "PBEsol": 0.21}, "axial_b_MHz": {"HSE06": -0.43, "DD-PBE0": -0.46, "r²SCAN": -0.38, "PBEsol": -0.31}, "principal_values_in_HSE06_MHz": [0.83, 0.75, -0.52], "axis_of_b_in_HSE06": "-0.62 -0.03 0.79", "quadrupole_coupling_eQVzz/h_MHz": {"HSE06": 1.97, "DD-PBE0": 1.98, "r²SCAN": 1.9, "PBEsol": 1.89}, "η_in_HSE06": 0.11}, {"nucleus": "¹⁷O", "count": 1, "role": "the one with the most spin in HSE06", "place_Å": "1.64 -0.03 -2.20", "neighbours": "3 Al at 1.87 to 2.00 Å", "spin_on_each_atom": {"HSE06": 0.772, "DD-PBE0": 0.816, "r²SCAN": 0.675, "PBEsol": 0.544}, "spin_in_its_sphere_in_HSE06": {"s": 0.012, "p": 0.633}, "isotropic_a_MHz": {"HSE06": -51.8, "DD-PBE0": -58.5, "r²SCAN": -88.5, "PBEsol": -24.7}, "core's_part_of_a_in_HSE06_MHz": 101, "axial_b_MHz": {"HSE06": -120, "DD-PBE0": -126, "r²SCAN": -106, "PBEsol": -84.0}, "principal_values_in_HSE06_MHz": [-292, 68.4, 68.2], "axis_of_b_in_HSE06": "-0.50 0.37 0.78", "quadrupole_coupling_eQVzz/h_MHz": {"HSE06": -12.8, "DD-PBE0": -13.6, "r²SCAN": -10.8, "PBEsol": -7.91}, "η_in_HSE06": 0.22}, {"nucleus": "¹⁷O", "count": 1, "place_Å": "3.12 0.11 -4.16", "from_the_nearest_atom_with_the_most_spin_Å": 2.46, "neighbours": "4 Al at 1.87 to 2.03 Å", "spin_on_each_atom": {"HSE06": 0.13, "DD-PBE0": 0.11, "r²SCAN": 0.152, "PBEsol": 0.163}, "spin_in_its_sphere_in_HSE06": {"s": 0.003, "p": 0.115}, "isotropic_a_MHz": {"HSE06": -20.0, "DD-PBE0": -21.2, "r²SCAN": -25.9, "PBEsol": -12.9}, "core's_part_of_a_in_HSE06_MHz": 18.9, "axial_b_MHz": {"HSE06": -22.8, "DD-PBE0": -19.7, "r²SCAN": -26.0, "PBEsol": -26.4}, "principal_values_in_HSE06_MHz": [-65.7, 2.84, 2.73], "axis_of_b_in_HSE06": "-0.61 -0.14 0.78", "quadrupole_coupling_eQVzz/h_MHz": {"HSE06": -0.97, "DD-PBE0": -1.0, "r²SCAN": -1.02, "PBEsol": -1.09}, "η_in_HSE06": 0.82}, {"nucleus": "²⁷Al", "count": 1, "place_Å": "2.45 1.48 -2.93", "from_the_nearest_atom_with_the_most_spin_Å": 1.87, "neighbours": "6 O at 1.82 to 1.97 Å", "spin_on_each_atom": {"HSE06": -0.008, "DD-PBE0": -0.008, "r²SCAN": -0.007, "PBEsol": -0.004}, "spin_in_its_sphere_in_HSE06": {"s": -0.003, "p": -0.005, "d": -0.001}, "isotropic_a_MHz": {"HSE06": -25.1, "DD-PBE0": -25.5, "r²SCAN": -23.0, "PBEsol": -19.4}, "axial_b_MHz": {"HSE06": 1.19, "DD-PBE0": 1.26, "r²SCAN": 0.93, "PBEsol": 0.81}, "principal_values_in_HSE06_MHz": [-26.7, -25.9, -22.8], "axis_of_b_in_HSE06": "0.51 0.73 -0.46", "quadrupole_coupling_eQVzz/h_MHz": {"HSE06": -2.21, "DD-PBE0": -2.3, "r²SCAN": -2.09, "PBEsol": -2.36}, "η_in_HSE06": 0.25}, {"nucleus": "²⁷Al", "count": 1, "place_Å": "2.40 -1.40 -1.13", "from_the_nearest_atom_with_the_most_spin_Å": 1.9, "neighbours": "6 O at 1.85 to 1.96 Å", "spin_on_each_atom": {"HSE06": -0.005, "DD-PBE0": -0.005, "r²SCAN": -0.005, "PBEsol": -0.003}, "spin_in_its_sphere_in_HSE06": {"s": -0.002, "p": -0.004, "d": -0.001}, "isotropic_a_MHz": {"HSE06": -18.4, "DD-PBE0": -19.0, "r²SCAN": -17.6, "PBEsol": -14.5}, "axial_b_MHz": {"HSE06": 1.06, "DD-PBE0": 1.1, "r²SCAN": 0.83, "PBEsol": 0.72}, "principal_values_in_HSE06_MHz": [-19.5, -19.3, -16.3], "axis_of_b_in_HSE06": "-0.37 0.72 -0.59", "quadrupole_coupling_eQVzz/h_MHz": {"HSE06": -2.49, "DD-PBE0": -2.62, "r²SCAN": -2.14, "PBEsol": -1.85}, "η_in_HSE06": 0.81}, {"nucleus": "¹⁷O", "count": 1, "place_Å": "-0.70 1.31 -2.13", "from_the_nearest_atom_with_the_most_spin_Å": 2.7, "neighbours": "3 Al at 1.79 to 1.86 Å", "spin_on_each_atom": {"HSE06": 0.024, "DD-PBE0": 0.02, "r²SCAN": 0.033, "PBEsol": 0.038}, "spin_in_its_sphere_in_HSE06": {"s": 0.001, "p": 0.022}, "isotropic_a_MHz": {"HSE06": -3.82, "DD-PBE0": -4.17, "r²SCAN": -4.97, "PBEsol": -1.34}, "core's_part_of_a_in_HSE06_MHz": 3.52, "axial_b_MHz": {"HSE06": -4.6, "DD-PBE0": -4.03, "r²SCAN": -5.98, "PBEsol": -5.97}, "principal_values_in_HSE06_MHz": [-13.0, 0.81, 0.74], "axis_of_b_in_HSE06": "0.82 -0.56 0.07", "quadrupole_coupling_eQVzz/h_MHz": {"HSE06": 3.57, "DD-PBE0": 3.55, "r²SCAN": 3.49, "PBEsol": 3.37}, "η_in_HSE06": 0.15}, {"nucleus": "²⁷Al", "count": 1, "place_Å": "-0.04 0.01 -3.28", "from_the_nearest_atom_with_the_most_spin_Å": 2.0, "neighbours": "6 O at 1.86 to 2.00 Å", "spin_on_each_atom": {"HSE06": -0.005, "DD-PBE0": -0.006, "r²SCAN": -0.006, "PBEsol": -0.004}, "spin_in_its_sphere_in_HSE06": {"s": -0.001, "p": -0.003, "d": -0.002}, "isotropic_a_MHz": {"HSE06": -11.4, "DD-PBE0": -11.5, "r²SCAN": -11.2, "PBEsol": -11.2}, "axial_b_MHz": {"HSE06": 0.92, "DD-PBE0": 1.0, "r²SCAN": 0.68, "PBEsol": 0.47}, "principal_values_in_HSE06_MHz": [-12.4, -12.2, -9.54], "axis_of_b_in_HSE06": "0.86 -0.01 0.51", "quadrupole_coupling_eQVzz/h_MHz": {"HSE06": 4.07, "DD-PBE0": 4.28, "r²SCAN": 3.47, "PBEsol": 2.92}, "η_in_HSE06": 0.56}, {"nucleus": "²⁷Al", "count": 1, "place_Å": "4.79 0.00 -3.33", "from_the_nearest_atom_with_the_most_spin_Å": 3.35, "neighbours": "6 O at 1.85 to 1.97 Å", "spin_on_each_atom": {"HSE06": 0.0, "DD-PBE0": 0.0, "r²SCAN": -0.001, "PBEsol": 0.0}, "spin_in_its_sphere_in_HSE06": {"s": -0.001, "p": -0.001}, "isotropic_a_MHz": {"HSE06": -4.68, "DD-PBE0": -4.18, "r²SCAN": -5.59, "PBEsol": -5.2}, "axial_b_MHz": {"HSE06": 0.45, "DD-PBE0": 0.46, "r²SCAN": 0.44, "PBEsol": 0.48}, "principal_values_in_HSE06_MHz": [-5.36, -4.9, -3.77], "axis_of_b_in_HSE06": "1.00 0.00 -0.09", "quadrupole_coupling_eQVzz/h_MHz": {"HSE06": 1.81, "DD-PBE0": 1.85, "r²SCAN": 1.68, "PBEsol": 1.65}, "η_in_HSE06": 0.5}], "agreement_between_methods": {"about": "Each is against HSE06. The overlap is 1 − Σ|s − s′|/Σ(|s| + |s′|) over all atoms, and is 1 where their spins are the same. The counts and the mean are over the shells above that have a principal value of 5 MHz or more in HSE06, and the mean is of the changes' sizes, in the principal value whose axis lies nearest to that of HSE06's largest.", "DD-PBE0": {"overlap_of_the_atoms'_spins": 0.96, "shells_with_the_same_sign_of_a": "7 of 7", "same_strongest_shell": true, "mean_change_in_the_largest_principal_value_percent": 5}, "r²SCAN": {"overlap_of_the_atoms'_spins": 0.91, "shells_with_the_same_sign_of_a": "7 of 7", "same_strongest_shell": true, "mean_change_in_the_largest_principal_value_percent": 12}, "PBEsol": {"overlap_of_the_atoms'_spins": 0.78, "shells_with_the_same_sign_of_a": "7 of 7", "same_strongest_shell": true, "mean_change_in_the_largest_principal_value_percent": 14}}, "host_crystal": {"space_group": "R-3c", "primitive_cell_Å": ["-4.7596 0.0000 0.0000", "2.3798 -4.1219 0.0000", "-2.3798 1.3740 4.3321"], "supercell_matrix": [[-2, -3, -1], [0, 2, -1], [3, 0, -1]], "nearest_image_Å": 12.7}, "run_times": ["a rough start in PBEsol or PBEsol+U, an HSE06 relaxation, and the couplings in HSE06 and then in the three other methods, in VASP (190 atoms): 9,150 s on 16 vCPUs (Intel Xeon)."]}